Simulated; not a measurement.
{"formula": "Zn7Al5", "space_group": "C2/m", "property": "relaxed structure and formation energy", "method": {"name": "r²SCAN", "program": "dft", "known_error": "On alloys and other crystals with few anions or none in our tests, it missed measured formation enthalpies by 0.05 eV per atom and volumes by 1.5% on average. Its competing phases and elements may have used any of our builds. Put on one zero, their energies agreed within 0.13 meV per atom in nine of ten, but about one magnetic run in fifty ended in another state."}, "notes": ["The hull is built from a list of measured and predicted phases of these elements, in the same method. Most of those were relaxed by a learned potential and then loosely by DFT, which in a few left the potential's cell as it was.", "The states at the Fermi level are averaged over about 0.1 eV.", "A label such as Zn1 counts that element's sites, in the structure's order.", "The formation energy is relative to hcp Zn and fcc Al.", "Our list of phases has no other structure of this formula, so none was compared."], "values": {"formation_energy_eV_per_atom": 0.101, "energy_above_hull_meV_per_atom": 101, "cohesive_energy_eV_per_atom": 2.25, "band_gap_eV": 0.0, "states_at_fermi_level_per_eV_per_atom": 0.31, "unenhanced_sommerfeld_coefficient_mJ_per_K2_per_mol_of_atoms": 0.72, "density_g_per_cm3": 5.14, "volume_Å3_per_atom": 15.97, "magnetic_order": "none", "dimensions_of_bonding": 3, "is_polar": false, "nearest_neighbours_Å": {"Zn–Al": 2.58, "Zn–Zn": 2.69}, "neighbours": {"Zn1": "6 Zn (4 at 2.69 and 2 at 2.73 Å) and 4 Al at 2.79 Å", "Zn2": "5 Al (2 at 2.69, 2 at 2.74 and 1 at 2.83 Å) and 6 Zn (2 at 2.72, 2 at 2.73 and 2 at 2.96 Å)", "Zn3": "5 Al (2 at 2.69, 2 at 2.70 and 1 at 2.72 Å) and 5 Zn (2 at 2.69, 2 at 2.73 and 1 at 2.81 Å)", "Zn4": "4 Al (1 at 2.58, 1 at 2.72 and 2 at 2.77 Å) and 5 Zn (2 at 2.72, 2 at 2.73 and 1 at 2.81 Å)", "Al1": "6 Zn (2 at 2.72 and 4 at 2.74 Å) and 6 Al (2 at 2.73 and 4 at 2.85 Å) [cuboctahedron]", "Al2": "7 Zn (4 at 2.69, 2 at 2.77 and 1 at 2.83 Å) and 4 Al (2 at 2.73 and 2 at 2.85 Å)", "Al3": "6 Zn at 2.58 to 2.79 Å and 4 Al (2 at 2.73 and 2 at 2.86 Å)"}, "lowest_mixture_of_other_formulas": [{"formula": "Zn", "share_of_atoms": 0.583}, {"formula": "Al", "share_of_atoms": 0.417}], "energy_above_that_mixture_meV_per_atom": 101}, "structure": {"cell": {"a": 12.101, "b": 2.731, "c": 11.61, "beta": 92.73}, "sites": [["Zn", "2a", 0, 0, 0], ["Zn", "4i", 0.1825, 0, 0.5851], ["Zn", "4i", 0.3607, 0, 0.8553], ["Zn", "4i", 0.4459, 0, 0.2696], ["Al", "2d", 0, 0.5, 0.5], ["Al", "4i", 0.1354, 0, 0.3438], ["Al", "4i", 0.3196, 0, 0.084]], "relaxed_in": "r²SCAN", "before_relaxation": {"source": "a calculated one from the Alexandria database", "space_group": "C2/m", "cell": {"a": 12.668, "b": 2.819, "c": 11.125, "beta": 93.23}, "sites": [["Zn", "2a", 0, 0, 0], ["Zn", "4i", 0.1754, 0, 0.6054], ["Zn", "4i", 0.3578, 0, 0.8557], ["Zn", "4i", 0.4631, 0, 0.2586], ["Al", "2d", 0, 0.5, 0.5], ["Al", "4i", 0.1425, 0, 0.354], ["Al", "4i", 0.3143, 0, 0.0923]]}}, "notes_on_the_results": {"notes": ["DFT reaches this structure both by itself and after a learned potential has taken the relaxation's first steps. No distortion of lower symmetry was looked for, except any that an order of spins or orbitals brings, so the crystal may be unstable against one.", "No lower state came from starting with parallel spins."]}, "run_times": {"relaxation_and_ground_state": ["The learned potential PET-MAD, first guess at the structure, which DFT may not use (12 atoms): 12 s on 4 vCPUs (AMD EPYC).", "r²SCAN single point, 3 runs (12 atoms): from 14 s (180 k-points, light settings) to 19 s (54 k-points, spin-polarised) on 4 vCPUs (AMD EPYC), summing to 49 s.", "r²SCAN single point, 3 runs (12 atoms): from 9 s (180 k-points, spin-polarised, light settings) to 11 s (480 k-points) on 16 vCPUs, summing to 30 s.", "r²SCAN relaxation, 3 runs (12 atoms): from 10 s (80 k-points, 9 steps) to 20 s (225 k-points, 14 steps) on 16 vCPUs (AMD EPYC), summing to 48 s.", "r²SCAN single point with band energies (12 atoms, 300 k-points, bands at 333 k-points): 11 s on 16 vCPUs (AMD EPYC).", "Together these used 28 vCPU-minutes."]}}